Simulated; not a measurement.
{"formula": "Zn3BeS4", "space_group": "I-42m", "property": "point defect", "of": {"defect": "Be on Zn's site", "site": ["Zn", "4d", 0, 0.5, 0.25]}, "method": {"name": "r²SCAN supercell at one k-point, searched from several starting structures in PBEsol, corrected for its size, and set against HSE06's band edges", "program": "VASP 6.6.1, with our DFT code for the band edges and the permittivity, and pydefect 0.10.1 for the correction", "known_error": "This sort of defect wasn't checked systematically, but donors' levels deeper than 0.1 eV were 0.4 eV from measured ones on average, and anion vacancies' 0.6 eV; formation energies were 0.5 eV off for Schottky and Frenkel pairs, nearly all in halides, and a like calculation of neutral oxygen vacancies was 0.8 eV off."}, "notes": ["An electron that might trap itself beside it wasn't sought. Only the nearest neighbours are listed, so longer bonds may be left out. HSE06 often makes so wide a gap too narrow, by a few tenths of an eV or, in the widest, by over 2 eV, so levels may lie further from one edge or both than is given, and one just inside the true gap may be missed. The edges' error also passes into the formation energies of charged states, and of those with a shallow or localised carrier.", "The remaining notes are on the crystal's structure and ground state.", "The gap in r²SCAN is typically 20 to 30% too narrow, by our tests."], "values": {"host_band_gap_eV": 4.0, "stable_charges": [0], "transition_levels": [], "formation_energy_with_fermi_level_at_valence_band_top_eV": {"+2": 0.93, "0": 0.12, "-2": 8.52}, "formation_energy_with_fermi_level_in_mid_gap_eV": 0.12, "growth_for_these_energies": {"favours_the_defect": "most", "chemical_potentials_from_elements_at_0_K_eV": {"Be": -0.48, "Zn": 0.0}, "in_equilibrium_with": ["the phases into which the crystal would decompose, in its place", "solid BeS from the Materials Project"]}}, "structure": {"cell": {"a": 5.262, "c": 10.485}, "sites": [["Zn", "2a", 0, 0, 0], ["Zn", "4d", 0, 0.5, 0.25], ["Be", "2b", 0, 0, 0.5], ["S", "8i", 0.2329, 0.2329, 0.382]], "relaxed_in": "r²SCAN", "starting_structure": "a calculated one from the Alexandria database"}, "ground_state": {"method": "r²SCAN", "program": "our DFT code", "energy_above_hull_meV_per_atom": 12, "magnetic_order": "none"}, "notes_on_the_results": {"notes": ["Charges from +2 to −2 were calculated, in a supercell of 48 atoms whose images lie 9.8 Å apart. There, at one mean-value k-point, away from Γ, VASP relaxed 15 defect structures with PBEsol, and then, with r²SCAN, the best at each charge that the defect held. A relaxation stops, often at its first step in the second functional, once it is predicted to gain under 4 meV more in the first or 8 meV in the second, and that gain is counted. One that runs out of steps may have up to 50 meV left. The size correction (after Kumagai and Oba) uses a static permittivity of 8.2 to 8.3 by axis. Of two sites it is on the one that is lowest at a charge of 0, by 0.10 eV in PBEsol. Its other charges were started only there, and on another site its levels may differ.", "Aligned by the mean electrostatic potential, HSE06's valence-band top lies 0.46 eV below r²SCAN's, and its conduction-band bottom 0.16 eV above r²SCAN's, whose gap is 3.38 eV with the supercell's settings. Unless it is said below, a deep level stays put while those edges move, so its depth changes by that edge's shift.", "The defect is neutral at every Fermi level, with no level in the gap. No positive state was found to be stable in the gap (though the crossing (+2/0) lies only 0.41 eV inside the valence band). No negative state was found to be stable in the gap (though the crossing (0/−2) lies only 0.20 eV inside the conduction band).", "At a charge of 0, it has 4 S at 2.16 Å, where Zn had 4 S at 2.32 Å.", "At a charge of −2 it or the atoms near it can rearrange, but the best such structure that was found misses being stable by 0.40 eV where it comes nearest: it has 4 S at 2.07 to 2.20 Å, where Zn had 4 S at 2.32 Å, and 3 Zn atoms have moved 0.6 to 0.7 Å off their sites.", "These energies put the crystal 12 meV per atom above its competing phases of other formulas, which is within the functional's error, so it is taken as level with them, which narrows the chemical potentials' range or fixes them."]}, "run_times": {"this_property": ["Our DFT code, r²SCAN single point (8 atoms, 75 k-points): 5 s on 4 vCPUs (AMD EPYC).", "Our DFT code, HSE06 single point with band energies (8 atoms, 32 k-points, bands at 1 k-point): 16 s on 16 vCPUs (AMD EPYC).", "Our DFT code, r²SCAN single point with band energies (8 atoms, 147 k-points, bands at 4 k-points): 6 s on 4 vCPUs (AMD EPYC).", "Our DFT code, r²SCAN DFPT Γ-point phonons, permittivity and Born charges with their ground state (8 atoms, 75 k-points, further k-points of its own for the field's response): 39 s on 4 vCPUs (AMD EPYC).", "pydefect, finite-size charge corrections, 15 runs: 1 to 3 s each on 4 vCPUs (AMD EPYC), summing to 34 s.", "Its runs, timed or not, include those on the perfect crystal, and any on an element, but not those behind its hull of competing phases."]}}